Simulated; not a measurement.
{"formula": "PaVI6", "space_group": "P-31m", "property": "effective masses", "method": {"name": "r²SCAN+U+rVV10 without spin–orbit coupling or phonons, as the bare bands' conductivity masses, averaged over each edge's carriers at 300 K", "program": "The DFT code and BoltzTraP2 26.3.1"}, "notes": ["A carrier's mass is the harmonic mean over directions.", "The distance to the next band is the least at one k-point, among the states within 0.1 eV of the edge.", "A density-of-states mass is that of one band with both spins which would hold as many carriers.", "The moments are held in their order, which a real crystal may have lost at 300 K. Another order, even of nearly the same energy, can halve or double a heavy mass.", "Values are capped at 50 mₑ. A heavier mass is only rough, and the interpolation's noise can make it far too light.", "These masses can depend strongly on the U, and with the same U two codes differed by a quarter in one of our tests. Real carriers in such a crystal may hop as small polarons, which are left out.", "In reality an actinide's 5f bands are much changed by spin–orbit coupling and by correlation, which are left out, so the figures for any edge that is made of them are only a rough guide.", "The remaining notes are on the crystal's structure and ground state.", "Few compounds of Pa have been made, so a missing competing phase is likelier than usual.", "A partly filled 5f shell has several states in r²SCAN, and a calculation can end in one that is up to 0.1 eV per atom above the lowest, with another gap and another ranking of the magnetic orders.", "r²SCAN puts the filled 5f levels of protactinium too high and the empty ones too low, so the real gap may be much wider than r²SCAN's, as it was by 1.5 to 2 eV in our tests of three dioxides.", "With spin–orbit coupling a gap in r²SCAN+U+rVV10 is usually too narrow, so it needn't be nearer the real one than the gap without.", "r²SCAN+U+rVV10 can choose the wrong magnetic order, or give one to a crystal that really has none."], "caution": "Some of these results are doubtful; see the notes after them.", "structure": {"cell": {"a": 7.289, "c": 7.098}, "sites": [["Pa", "1a", 0, 0, 0], ["V", "1b", 0, 0, 0.5], ["I", "6k", 0.3237, 0, 0.2671]], "relaxed_in": "r²SCAN+U+rVV10 (U = 1 eV on V)", "starting_structure": "a guess, made by putting other elements into another crystal's structure, and relaxing or resizing it with learned potentials"}, "values": {"electron_mass_mₑ": 12, "electron_masses_by_direction_mₑ": {"in the ab plane": 19, "along c": 6.9}, "electron_density_of_states_mass_mₑ": 12, "effective_density_of_conduction_states_at_300_K_per_cm3": 1.1e+21, "conduction_bottom_at": "M", "distance_to_the_next_conduction_band_of_its_spin_eV": 0.0, "distance_to_the_conduction_bottom_of_the_other_spin_eV": 0.25, "hole_mass_mₑ": 20, "hole_masses_by_direction_mₑ": {"in the ab plane": "over 50", "along c": 7.3}, "hole_density_of_states_mass_mₑ": 10, "effective_density_of_valence_states_at_300_K_per_cm3": 8e+20, "valence_top_at": "A", "distance_to_the_next_valence_band_of_its_spin_eV": 1.01, "distance_to_the_valence_top_of_the_other_spin_eV": 1.3}, "ground_state": {"method": "r²SCAN+U+rVV10", "program": "dft", "energy_above_hull_meV_per_atom": 4, "magnetic_order": "ferromagnetic", "kind_of_order_is_decided_in_this_method": false}, "notes_on_the_results": {"notes": ["Holes, whose edge lies at A: 160 mₑ in the ab plane and 7.34 along c, with a harmonic mean of 20.2. Their density-of-states mass, that of one band with both spins which would hold as many carriers as all their valleys do, is 10.0 mₑ. At the edge's own wavevector, the next band of its spin lies 1.13 eV lower. Among the states within 0.1 eV of the edge, that vertical distance falls to about 1.01 eV. The other spin's edge lies about 1.30 eV lower.", "HSE06 puts the conduction bottom at K, so the electrons' masses may differ from these.", "HSE06 puts the valence top at Γ, so the holes' masses may differ from these.", "The gap of these bands, 1.04 eV, is well under HSE06's, 2.43, so their edges may be other states than the real ones, or have other shapes.", "The remaining notes are on the crystal's structure and ground state.", "The crystal's relaxation began in space group C2/m with 8 atoms in the primitive cell, and ended within 0.03 Å of the higher symmetry of space group P-31m.", "The ground state's moments on protactinium are the spins alone, without the orbital moments that spin–orbit coupling brings. The real moments on protactinium, and their order, may be quite different, or they may vanish.", "The magnetic order is undecided, since the lowest states are too close to rank with confidence."], "on_the_method": {"known_error": "We have no test on magnets or on bands as narrow as its electrons' and holes', whose masses depend strongly on the functional and the U, and whose real carriers often hop as small polarons."}}, "run_times": {"this_property": ["r²SCAN+U+rVV10 single point with band energies, 5 runs (8 atoms, 128 k-points, spin-polarised): from 46 s (bands at 55 k-points) to 2.0 min (bands at 320 k-points) on 16 vCPUs (Intel Xeon), summing to 8.0 min.", "BoltzTraP2, band interpolation and Boltzmann transport (8 atoms, 7 bands, 505 irreducible k-points): 5 s on 4 vCPUs (AMD EPYC).", "Together these used 2.1 vCPU-hours."]}}